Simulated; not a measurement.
{"formula": "Yb2CuGe6", "space_group": "C2/m", "property": "Bader charges", "method": {"name": "r²SCAN, with Bader's analysis of the density", "program": "our DFT code", "known_error": "In our tests on over 100 crystals, our DFT code's and VASP's mean charges of an element differed by 0.01 e in the median, and by about 0.3 e at most, in perchlorates, where our DFT code's match a calculation with all the electrons."}, "notes": ["Sites are numbered by element in the order of the structure's list, and are given only where an element's atoms differ by 0.05 e or more.", "A Bader charge is not an oxidation state: in a salt it's usually smaller, and in an alloy it also counts how the atoms share the space.", "Our own script averages the atoms' charges, and gives any maximum of the density on a bond between two like atoms of a non-metal or metalloid to those atoms.", "Electrons between the atoms, as in an electride, count as an atom's unless the density has a maximum there.", "The values leave out spin–orbit coupling.", "The remaining notes are on the crystal's structure and ground state.", "r²SCAN binds trivalent Yb too weakly, by about 0.6 eV for each Yb atom beyond its usual error, and divalent YbCl₂ by 0.4, in our tests against measurement. It also puts Yb's filled 4f levels too high, which narrows the gap of a compound of divalent Yb or closes it."], "caution": "The crystal's structure or ground state is in some doubt; see the notes after the results.", "structure": {"cell": {"a": 8.003, "b": 8.171, "c": 10.824, "beta": 100.64}, "sites": [["Yb", "8j", 0.0842, 0.2503, 0.3363], ["Cu", "4i", 0.1965, 0, 0.7875], ["Ge", "4i", 0.0568, 0, 0.1156], ["Ge", "4i", 0.1445, 0, 0.5627], ["Ge", "4i", 0.3592, 0, 0.4223], ["Ge", "4i", 0.4983, 0, 0.8846], ["Ge", "8j", 0.2209, 0.2766, 0.8848]], "relaxed_in": "r²SCAN", "starting_structure": "a calculated one from the Materials Project"}, "values": {"mean_charges_e": {"Yb": 1.42, "Cu": -0.24, "Ge": -0.43}, "charges_of_unlike_sites_e": {"Ge1": -0.22, "Ge2": -0.84, "Ge3": -0.89, "Ge4": -0.22, "Ge5": -0.21}, "mean_basin_volumes_Å3": {"Yb": 16.0, "Cu": 14.5, "Ge": 21.2}}, "ground_state": {"method": "r²SCAN", "program": "our DFT code", "energy_above_hull_meV_per_atom": 5, "magnetic_order": "none"}, "notes_on_the_results": {"notes": ["The remaining notes are on the crystal's structure and ground state.", "Spin–orbit coupling takes the ground state's density of states at the Fermi level from 0.55 to 1.32 per eV per atom. So large a change may come from a sharp peak, and is then unreliable."]}, "run_times": {"this_property": ["Our DFT code, r²SCAN single point with Bader charges (18 atoms, 288 k-points): 58 s on 16 vCPUs (AMD EPYC)."]}}